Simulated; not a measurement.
{"formula": "Ba2Cu2HfSe5", "space_group": "C2/m", "property": "Seebeck coefficient against doping and temperature", "of": {"carriers": "electrons"}, "method": {"name": "Boltzmann equation at a constant relaxation time, on HSE06's bands with spin–orbit coupling, as our own script fitted them to its levels and r²SCAN's", "program": "The DFT code and BoltzTraP2 26.3.1", "known_error": "In our tests on 16 doped crystals with gaps under 1 eV in r²SCAN, it missed 66 measured coefficients by 20 μV/K in the median, and nine in ten by under 70."}, "notes": ["BoltzTraP2 interpolated the bands from 249 k-points that symmetry leaves distinct, and misses further points near the edges by about 1 meV.", "Each mass is that of one parabolic band with as many electrons and the same conductivity or Seebeck coefficient. Those are of the electrons alone, and count the undoped crystal's own among them.", "While one sign of carrier conducts, the coefficient depends on how the relaxation time changes with energy, and not on its length. The second set of values has scattering in proportion to the density of states, which in doped crystals missed measurements by more, nearly always falling short, and sometimes had the wrong sign.", "The highest power factor is sought among the dopings of 10¹⁷ to 10²¹ per cm³ that give the coefficient the carriers' own sign, and leave the Fermi level within 0.5 eV of the gap.", "Doping only moves the Fermi level in the static crystal's bands, which is crude at 10²¹ per cm³. Phonon drag and polarons are left out, and whether the crystal can be so doped or so heated isn't calculated.", "The remaining notes are on the crystal's structure and ground state.", "r²SCAN+rVV10 puts Cu's and Ag's filled d levels too high, so such a compound's gap is typically 0.6 to 1.1 eV too narrow, and can close."], "caution": "Some of these results are doubtful; see the notes after them.", "values": {"net_doping_per_cm3": [1e+18, 1e+19, 1e+20, 1e+21], "seebeck_coefficient_microvolt_per_K": {"300 K": [-434, -242, -94, -21], "600 K": [-536, -344, -168, -39], "900 K": [-298, -393, -216, -53]}, "seebeck_coefficient_with_scattering_by_density_of_states_microvolt_per_K": {"300 K": [-371, -184, -44, -36], "600 K": [-463, -272, -101, -54], "900 K": [-274, -325, -154, -66]}, "seebeck_coefficient_by_axis_microvolt_per_K": {"best conducting": {"300 K": [-439, -248, -102, -24], "600 K": [-550, -357, -181, -43], "900 K": [-419, -411, -229, -59]}, "second": {"300 K": [-418, -226, -71, 27], "600 K": [-496, -305, -122, 32], "900 K": [-34, -327, -155, 28]}, "third": {"300 K": [-428, -236, -81, 27], "600 K": [-500, -318, -133, 32], "900 K": [78, -314, -164, 27]}}, "conductivity_over_relaxation_time_1e18_per_ohm_m_s": {"300 K": [0.063, 0.62, 5.6, 37], "600 K": [0.056, 0.56, 5.2, 36], "900 K": [0.11, 0.51, 4.7, 35]}, "conductivity_over_relaxation_time_by_axis_1e18_per_ohm_m_s": {"best conducting": {"300 K": [0.13, 1.3, 13, 100], "600 K": [0.13, 1.2, 12, 100], "900 K": [0.24, 1.2, 12, 98]}, "second": {"300 K": [0.046, 0.44, 3.3, 5.2], "600 K": [0.033, 0.32, 2.6, 5.0], "900 K": [0.067, 0.24, 1.9, 4.7]}, "third": {"300 K": [0.013, 0.12, 1.0, 1.8], "600 K": [0.01, 0.098, 0.82, 1.8], "900 K": [0.029, 0.078, 0.64, 1.7]}}, "undoped_seebeck_coefficient_microvolt_per_K": {"600 K": -150, "900 K": -128}, "undoped_seebeck_coefficient_with_scattering_by_density_of_states_microvolt_per_K": {"600 K": -95, "900 K": -139}, "undoped_seebeck_coefficient_by_axis_microvolt_per_K": {"best conducting": {"600 K": -343, "900 K": -309}, "second": {"600 K": 116, "900 K": 200}, "third": {"600 K": 282, "900 K": 212}}, "undoped_conductivity_over_relaxation_time_1e18_per_ohm_m_s": {"600 K": 0.0054, "900 K": 0.093}, "undoped_conductivity_over_relaxation_time_by_axis_1e18_per_ohm_m_s": {"best conducting": {"600 K": 0.01, "900 K": 0.18}, "second": {"600 K": 0.0041, "900 K": 0.067}, "third": {"600 K": 0.002, "900 K": 0.032}}, "undoped_carriers_of_each_sign_per_cm3": {"600 K": 5.7e+16, "900 K": 1.2e+18}, "fermi_level_above_the_conduction_band_bottom_eV": {"300 K": [-0.06, 0.0, 0.11, 0.38], "600 K": [-0.19, -0.07, 0.08, 0.38], "900 K": [-0.3, -0.16, 0.04, 0.38]}, "conductivity_mass_in_electron_masses": {"300 K": [0.45, 0.45, 0.5, 0.76], "600 K": [0.5, 0.51, 0.55, 0.78], "900 K": [0.56, 0.57, 0.6, 0.81]}, "seebeck_mass_in_electron_masses": {"300 K": [0.63, 0.64, 0.72, 0.69], "600 K": [0.72, 0.72, 0.78, 0.65], "900 K": [0.77, 0.77, 0.79, 0.6]}, "highest_power_factor_over_relaxation_time_1e10_W_per_m_K2_s": {"300 K": 5.0, "600 K": 16, "900 K": 25}, "doping_at_that_power_factor_per_cm3": {"300 K": 8e+19, "600 K": 2e+20, "900 K": 2e+20}, "seebeck_coefficient_at_that_power_factor_microvolt_per_K": {"300 K": -107, "600 K": -127, "900 K": -154}, "gap_of_these_bands_eV": 0.67}, "structure": {"cell": {"a": 14.04, "b": 4.093, "c": 9.504, "beta": 115.76}, "sites": [["Ba", "4i", 0.1759, 0, 0.7024], ["Cu", "4i", 0.4499, 0, 0.7147], ["Hf", "2a", 0, 0, 0], ["Se", "2d", 0, 0.5, 0.5], ["Se", "4i", 0.1454, 0, 0.2996], ["Se", "4i", 0.3864, 0, 0.0511]], "relaxed_in": "r²SCAN+rVV10", "starting_structure": "a calculated one, made by putting other elements into a structure from the Materials Project or the Crystallography Open Database and relaxing it with the learned potential PET-OMat"}, "ground_state": {"method": "r²SCAN+rVV10", "program": "dft", "energy_above_hull_meV_per_atom": 0, "magnetic_order": "none"}, "notes_on_the_results": {"notes": ["The bands are r²SCAN's, corrected by a fit to HSE06's own levels at 41 k-points. Near the edges the fit misses a point that is left out of it by about 6 meV, on average.", "The bands have a gap of 0.67 eV, against a gap of 0.20 eV in r²SCAN with spin–orbit coupling. HSE06 was made self-consistent on a thin k-mesh, which can widen a narrow gap by about 0.05 eV.", "Within 0.3 eV of their bottom, the conduction bands have minima at the zone-boundary point k = (1, 0, 0) (one valley). Here k is in the reciprocal axes of the conventional cell. Valleys with a barrier of under 15 meV between them count as one.", "The undoped crystal's own electrons and holes change the coefficient by 10 μV/K or more up to 10¹⁹ per cm³ at 900 K, and the second set's often at heavier doping and lower temperature too. Those values hang on the gap, and on giving electrons and holes the same relaxation time.", "The undoped values hang on the gap, and the coefficient above all on the assumption that electrons and holes have the same relaxation time. At 600 K they hold only for a perfect crystal, since a real one's defects can outnumber so few carriers. At 300 K the gap is too wide for the sums to give them.", "The values without an axis are for grains of all orientations side by side. In so low a symmetry the axes are the conductivity's principal ones, which are found anew at each doping and temperature. It can conduct under 5% as well along the second and along the third as it does at best, so the coefficient there is of little use, and a few carriers of the other sign can set it."]}, "run_times": {"this_property": ["r²SCAN single point, 2 runs (10 atoms): 14 s (48 k-points) and 39 s (189 k-points) on 4 vCPUs (AMD EPYC).", "r²SCAN single point with band energies (10 atoms, 108 k-points, bands at 141 k-points): 28 s on 16 vCPUs (AMD EPYC).", "r²SCAN single point with band energies (10 atoms, 108 k-points, bands at 10 k-points): 16 s on 4 vCPUs (AMD EPYC).", "r²SCAN+SOC single point with band energies, 8 runs (10 atoms, 96 k-points): from 22 s (bands at 7 k-points) to 36 s (bands at 56 k-points) on 16 vCPUs (AMD EPYC), summing to 4.0 min.", "Gaussian-process model of a hybrid's correction to the bands, 3 runs: 2 s each on 4 vCPUs (AMD EPYC), summing to 6 s.", "HSE06+SOC single point with band energies, 4 runs (10 atoms, 24 k-points, light settings): from 74 s to 1.9 min (both of those: bands at 6 k-points) on 32 vCPUs (AMD EPYC), summing to 5.9 min.", "BoltzTraP2, band interpolation and Boltzmann transport (10 atoms, 6 bands, 249 irreducible k-points): 5 s on 4 vCPUs (AMD EPYC).", "BoltzTraP2, band interpolation and search for valleys (10 atoms, 6 bands, 249 irreducible k-points): 3 s on 4 vCPUs (AMD EPYC).", "Together these used 4.4 vCPU-hours."]}}